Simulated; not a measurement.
{"formula": "Ag2Cr2SbS6", "space_group": "C2/m", "property": "Raman spectrum", "method": {"name": "harmonic modes at Γ, from force constants by displacements in r²SCAN, and Raman tensors by perturbation theory in PBEsol, with Placzek's formula for a powder's areas at 532 nm and 300 K, off resonance", "program": "The DFT code, with our own scripts for the modes, their symmetries and their areas", "known_error": "In our tests on 11 magnets with a gap, ten of them with a U, half of 62 measured Raman lines were met within 1.2%, and nine in ten within 3.8%."}, "notes": ["Strongest means of largest area. Widths aren't calculated, and a narrow line may stand taller.", "At third order the DFT code takes a magnet only in a GGA without a U, whose gap is usually far too narrow, and the response may then be several times too large. So the lines' areas, the permittivity and any longitudinal frequency are unsettled, and nothing that rests on them counts as a value.", "Only a few kinds of bond are examined in naming a mode's motion, so it may also stretch others.", "Scattering by magnons is left out.", "The values leave out spin–orbit coupling.", "The remaining notes are on the crystal's structure and ground state.", "r²SCAN can choose the wrong magnetic order, or give one to a crystal that really has none."], "caution": "Some of these results are doubtful; see the notes after them.", "values": {"lines_allowed_by_symmetry": 15, "strongest_line_cm-1": null, "strongest_line_percent_of_area": null, "strongest_line_efficiency_1e-9_per_cm_per_sr": null, "total_efficiency_1e-9_per_cm_per_sr": null, "lines": [{"frequency_cm-1": 28, "symmetry": "Bg", "area_percent_of_strongest": null, "kinetic_energy_and_motion": "Ag 99%"}, {"frequency_cm-1": 36, "symmetry": "Ag", "area_percent_of_strongest": null, "kinetic_energy_and_motion": "Ag 100%"}, {"frequency_cm-1": 124, "symmetry": "Bg", "area_percent_of_strongest": null, "kinetic_energy_and_motion": "Ag 82%, S 17%"}, {"frequency_cm-1": 169, "symmetry": "Bg", "area_percent_of_strongest": null, "kinetic_energy_and_motion": "Cr 59%, S 40%"}, {"frequency_cm-1": 233, "symmetry": "Ag", "area_percent_of_strongest": null, "kinetic_energy_and_motion": "Cr 51%, S 49%"}, {"frequency_cm-1": 236, "symmetry": "Bg", "area_percent_of_strongest": null, "kinetic_energy_and_motion": "S 100%; stretches Cr–S"}, {"frequency_cm-1": 243, "symmetry": "Ag", "area_percent_of_strongest": null, "kinetic_energy_and_motion": "S 99%; stretches Cr–S"}, {"frequency_cm-1": 245, "symmetry": "Bg", "area_percent_of_strongest": null, "kinetic_energy_and_motion": "Cr 63%, S 35%"}, {"frequency_cm-1": 261, "symmetry": "Ag", "area_percent_of_strongest": null, "kinetic_energy_and_motion": "S 100%"}, {"frequency_cm-1": 270, "symmetry": "Ag", "area_percent_of_strongest": null, "kinetic_energy_and_motion": "S 100%"}, {"frequency_cm-1": 290, "symmetry": "Bg", "area_percent_of_strongest": null, "kinetic_energy_and_motion": "S 60%, Cr 40%; stretches Cr–S"}, {"frequency_cm-1": 303, "symmetry": "Bg", "area_percent_of_strongest": null, "kinetic_energy_and_motion": "S 66%, Cr 32%; stretches Cr–S"}, {"frequency_cm-1": 309, "symmetry": "Ag", "area_percent_of_strongest": null, "kinetic_energy_and_motion": "S 53%, Cr 47%; stretches Cr–S"}, {"frequency_cm-1": 371, "symmetry": "Ag", "area_percent_of_strongest": null, "kinetic_energy_and_motion": "S 99%; stretches Ag–S"}, {"frequency_cm-1": 371, "symmetry": "Bg", "area_percent_of_strongest": null, "kinetic_energy_and_motion": "S 82%; stretches Ag–S"}], "optical_modes_by_where_symmetry_allows_them": {"Raman": "7Ag + 8Bg", "infrared": "6Au + 9Bu"}, "mean_electronic_permittivity_in_PBEsol": null}, "structure": {"cell": {"a": 6.295, "b": 10.868, "c": 7.588, "beta": 105.7}, "sites": [["Ag", "4g", 0, 0.1767, 0], ["Cr", "4h", 0, 0.3398, 0.5], ["Sb", "2c", 0, 0, 0.5], ["S", "4i", 0.4135, 0, 0.6821], ["S", "8j", 0.1228, 0.1801, 0.3216]], "relaxed_in": "r²SCAN", "starting_structure": "a calculated one from the Alexandria database"}, "ground_state": {"method": "r²SCAN", "program": "dft", "energy_above_hull_meV_per_atom": 49, "magnetic_order": "antiferromagnetic"}, "notes_on_the_results": {"notes": ["Those differ slightly, which adds to the error of any difference between the runs, and can by itself fail a check.", "Its lines under 50 cm⁻¹ aren't counted among the strongest, in the shares or in the efficiencies. They lie close to the laser's own line, and their areas go nearly as the inverse square of an unsure frequency. As calculated, and in percent of the strongest line above 50 cm⁻¹, those areas are 106 at 28 and 110 at 36 cm⁻¹.", "By the unsettled areas, the line of largest area above 50 cm⁻¹, at 243 cm⁻¹ and of symmetry Ag, has an efficiency of 2633 × 10⁻⁹ per cm and steradian, and 24% of the area of all the lines above 50 cm⁻¹. Together, they have 10865 × 10⁻⁹ per cm and steradian.", "The line at 261 cm⁻¹ is 75% as strong as the strongest, so the calculation's error could make them change places.", "In the vibration at 243 cm⁻¹, with the largest move of an atom taken as 0.1 Å, the first-order changes of length include −0.06 to +0.08 Å for Cr–S (2.38 to 2.45 Å long, and changing most at 2.40) and −0.04 to +0.04 Å for Sb–S (2.60 to 2.61 Å long).", "For the three strongest lines above 50 cm⁻¹ by the unsettled areas, the sites with at least 15% of the kinetic energy are: S2 (91%) in the Ag line at 243 cm⁻¹; S1 (65%) and S2 (34%) in the Ag line at 261 cm⁻¹; S2 (71%) and S1 (29%) in the Bg line at 236 cm⁻¹. An element's sites are numbered in the structure's order.", "With a least direct gap of only 0.61 eV in PBEsol, the Raman strengths are rough, and in our test a gap of 1.2 eV gave ZnO the wrong strongest line. They grow fast as a gap narrows, so any error in the gap shows in them, and a laser of 2.33 eV that is near the real gap, or above it, gives other strengths, by resonance.", "In its harmonic spectrum, by frozen waves, a mode at Γ or on the zone's boundary is too soft, beside the calculation's noise, to be sure of its frequency or that it's real.", "The remaining notes are on the crystal's structure and ground state.", "Without a U, the gap in r²SCAN of a compound with moments on an open d shell can be several times too narrow."]}, "run_times": {"this_property": ["r²SCAN finite-difference Γ-point phonons with their ground state (22 atoms, 80 k-points, spin-polarised): 28 min on 16 vCPUs (Intel Xeon).", "r²SCAN finite-difference Γ-point phonons with their ground state (22 atoms, 336 k-points, spin-polarised): 2.1 h on 16 vCPUs (AMD EPYC).", "PBEsol single point (22 atoms, 24 k-points, spin-polarised): 9 s on 4 vCPUs (AMD EPYC).", "PBEsol single point (22 atoms, 80 k-points, spin-polarised): 28 s on 16 vCPUs (Intel Xeon).", "PBEsol DFPT Raman tensors and χ⁽²⁾ with their ground state (22 atoms, 32 k-points, 256-point k-mesh for the field's response in a reduced basis, spin-polarised): 60 min on 32 vCPUs (AMD EPYC).", "PBEsol single point with band energies, 3 runs (22 atoms, 80 k-points, spin-polarised): from 20 s (bands at 16 k-points) to 45 s (bands at 97 k-points) on 16 vCPUs (Intel Xeon), summing to 87 s.", "Together these used 74 vCPU-hours."]}}